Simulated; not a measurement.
{"formula": "ScPtSi", "space_group": "P-62m", "property": "plasma frequency and Fermi velocity", "method": {"name": "r²SCAN", "program": "The DFT code and BoltzTraP2 26.3.1", "known_error": "In our tests on 28 metals, its plasma frequencies missed the measured ones by 13% in the median and were mostly too high, most of all in the magnets Fe and FeSn, at 1.7 and 2.6 times the measured."}, "notes": ["BoltzTraP2 interpolated the bands from 288 irreducible k-points. The sums over the Fermi surface are at 300 K, without spin–orbit coupling. The plasma frequency is Drude's, unscreened. All electrons are taken to have one mean free path λ, which isn't calculated. Correlations that make electrons heavier are left out."], "caution": "The crystal's structure or ground state is in some doubt; see the notes after the results.", "values": {"plasma_frequency_eV": 3.54, "rms_fermi_velocity_1e5_m_per_s": 4.53, "resistivity_times_mean_free_path_1e-16_ohm_m2": 18.5, "lowest_plasma_frequency_eV": 2.88, "highest_plasma_frequency_eV": 4.58, "resistivity_times_mean_free_path_along_best_axis_1e-16_ohm_m2": 12.4, "resistivity_times_mean_free_path_along_worst_axis_1e-16_ohm_m2": 24.4}, "structure": {"cell": {"a": 6.489, "c": 3.997}, "sites": [["Sc", "3f", 0.428, 0, 0], ["Pt", "3g", 0.7484, 0, 0.5], ["Si", "1a", 0, 0, 0], ["Si", "2d", "1/3", "2/3", 0.5]], "relaxed_in": "r²SCAN", "starting_structure": "a calculated one from the Alexandria database"}, "ground_state": {"method": "r²SCAN", "program": "dft", "energy_above_hull_meV_per_atom": 54, "magnetic_order": "none"}, "notes_on_the_results": {"notes": ["The plasma frequency is 2.88 eV in the ab plane and 4.58 along c, with a root mean square of 3.54. On their own k-mesh, these sums have 0.38 states per eV and atom at the Fermi level.", "The resistivity times λ is 24.4 × 10⁻¹⁶ Ω m² in the ab plane and 12.4 along c, with a harmonic mean of 18.5.", "The remaining notes are on the crystal's structure and ground state.", "The crystal lies 54 meV per atom above another structure of this formula, one from the Materials Project in space group Pnma."]}, "run_times": {"this_property": ["r²SCAN single point with band energies, 2 runs (9 atoms, 360 k-points): 28 s (bands at 56 k-points) and 38 s (bands at 126 k-points) on 4 vCPUs (Intel Xeon).", "r²SCAN single point with band energies, 3 runs (9 atoms, 360 k-points): from 12 s (bands at 288 k-points) to 29 s (bands at 320 k-points) on 16 vCPUs (Intel Xeon), summing to 68 s.", "BoltzTraP2, band interpolation and Boltzmann transport, 3 runs (9 atoms, 4 bands): from 3 s (56 irreducible k-points) to 3 s (288 irreducible k-points) on 4 vCPUs (AMD EPYC), summing to 9 s.", "Together these used 23 vCPU-minutes."]}}